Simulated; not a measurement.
{"formula": "Sc5AuIn4", "space_group": "P4/mmm", "property": "a calculation that gave no result", "of": {"calculation": "magnetocrystalline anisotropy", "settings": {"functional": "r2SCAN", "self-consistent": false}}, "method": {"name": "magnetocrystalline anisotropy, for the crystal as relaxed in r²SCAN", "program": "dft"}, "notes": ["The remaining notes are on the crystal's structure and ground state.", "r²SCAN can give a metal moments that are too large, or that the real one lacks, and can choose the wrong order."], "caution": "The crystal's structure or ground state is in some doubt; see the notes after the results.", "structure": {"cell": {"a": 3.268, "c": 20.447}, "sites": [["Sc", "1a", 0, 0, 0], ["Sc", "2g", 0, 0, 0.208], ["Sc", "2g", 0, 0, 0.4143], ["Au", "1d", 0.5, 0.5, 0.5], ["In", "2h", 0.5, 0.5, 0.1041], ["In", "2h", 0.5, 0.5, 0.3112]], "relaxed_in": "r²SCAN", "starting_structure": "a calculated one from the Alexandria database"}, "ground_state": {"method": "r²SCAN", "program": "dft", "energy_above_hull_meV_per_atom": 23, "magnetic_order": "antiferromagnetic", "kind_of_order_is_decided_in_this_method": false}, "notes_on_the_results": {"notes": ["The anisotropy is not settled, since the spins' response to spin–orbit coupling could not be solved.", "The remaining notes are on the crystal's structure and ground state.", "The magnetic order is undecided, since the lowest states are too close to rank with confidence."]}, "run_times": {"this_calculation": ["r²SCAN single point with force-theorem magnetic anisotropy, stopped by an error (20 atoms, 128 k-points, spin-polarised): 91 s on 16 vCPUs (AMD EPYC)."]}}